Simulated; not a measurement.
{"formula": "Sr8Zn2In", "space_group": "C2/m", "property": "electric field gradients and quadrupole couplings", "method": {"name": "r²SCAN", "program": "dft", "known_error": "These runs use the DFT code's usual PAW data, as the ground state did."}, "notes": ["The gradients are for atoms at rest. Vzz is the tensor's principal value of largest size. A coupling is the size of eQVzz/h, for the isotope's tabulated quadrupole moment Q (Stone, IAEA, INDC(NDS)-0833, 2021). A site's number counts its element's sites in the structure's order.", "Spin–orbit coupling is left out, which can move the gradients at and beside In. In our tests it moved some heavy elements' by next to nothing, and Bi's in Bi₂Se₃ by over half.", "The gradients are those of the magnetic state, whose order, uneven filling of the orbitals or slight distortion can give a site a gradient or an asymmetry that the structure's symmetry forbids. Where it makes a site's atoms differ, the largest is given. An NQR line leaves out the hyperfine field of that order, which would split it.", "The remaining notes are on the crystal's structure and ground state.", "r²SCAN can give a metal moments that are too large, or that the real one lacks, and can choose the wrong order."], "caution": "Some of these results are doubtful; see the notes after them.", "values": {"sites": {"Sr1": {"Vzz_1e21_V_per_m2": 4.54, "asymmetry": 0.23, "isotope": "87Sr", "quadrupole_coupling_size_MHz": 33.5, "highest_NQR_line_MHz": 5.55}, "Sr2": {"Vzz_1e21_V_per_m2": 6.28, "asymmetry": 0.27, "isotope": "87Sr", "quadrupole_coupling_size_MHz": 46.3, "highest_NQR_line_MHz": 7.67}, "Sr3": {"Vzz_1e21_V_per_m2": 3.12, "asymmetry": 0.97, "isotope": "87Sr", "quadrupole_coupling_size_MHz": 23.0, "highest_NQR_line_MHz": 3.53}, "Zn": {"Vzz_1e21_V_per_m2": 2.36, "asymmetry": 0.03, "isotope": "67Zn", "quadrupole_coupling_size_MHz": 6.95, "highest_NQR_line_MHz": 2.08}, "In": {"Vzz_1e21_V_per_m2": -1.72, "asymmetry": 0.34, "Vzz_axis": "along b (towards a neighbouring Sr)", "isotope": "115In", "quadrupole_coupling_size_MHz": 32.1, "highest_NQR_line_MHz": 5.3}}}, "structure": {"cell": {"a": 10.195, "b": 14.996, "c": 6.146, "beta": 104.62}, "sites": [["Sr", "4g", 0, 0.2381, 0], ["Sr", "4i", 0.3704, 0, 0.1923], ["Sr", "8j", 0.193, 0.1296, 0.5874], ["Zn", "4h", 0, 0.3166, 0.5], ["In", "2a", 0, 0, 0]], "relaxed_in": "r²SCAN", "starting_structure": "a calculated one from the Alexandria database"}, "ground_state": {"method": "r²SCAN", "program": "dft", "energy_above_hull_meV_per_atom": null, "magnetic_order": "ferromagnetic"}, "notes_on_the_results": {"notes": ["At Sr1, Sr2, Sr3 and Zn, a coarser mesh of k-points may change the gradient by up to a quarter, or by 0.04 × 10²¹ V/m² where it is small.", "Where the asymmetry is near 1, Vzz's sign and axis say little.", "The remaining notes are on the crystal's structure and ground state.", "We don't give the energy above the hull, which is in doubt."]}, "run_times": {"this_property": ["r²SCAN single point with electric field gradients (11 atoms, 441 k-points, spin-polarised): 88 s on 16 vCPUs (Intel Xeon).", "r²SCAN single point with electric field gradients on a coarser k-mesh as a check (11 atoms, 200 k-points, spin-polarised): 70 s on 16 vCPUs (Intel Xeon).", "Together these used 42 vCPU-minutes."]}}